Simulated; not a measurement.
{"formula": "MnPt12Cu3", "space_group": "P4/mmm", "property": "magnetocrystalline anisotropy and orbital moments", "method": {"name": "r²SCAN with spin–orbit coupling, in the projected form, by second variation, summed by tetrahedra", "program": "dft", "known_error": "On 20 ferromagnetic metals in our tests, given their measured structures and orders, it had the measured easy direction for 16 and the anisotropy constant within a factor of two for 10, but another order can reverse its sign. r²SCAN has no unique form for spins that can tilt. On 60 random magnets with small cells, in the DFT code but with smearing, older PAW data and coarser k-meshes, the spin–orbit part in its multicollinear form, which we trust less, differed from the projected form's by a median of 21%, and had the other sign for 6. In the projected form, second variation came within 10% of self-consistent runs for 56 of the 58 of those that had both."}, "notes": ["These values belong to the calculated collinear order, which may well not be the real one, and another order would have others.", "With so heavy an element, second variation can be a third off a self-consistent result.", "The anisotropy is for 0 K, and includes the dipolar energy. We haven't tested the orbital moments against measurements.", "An element's sites are numbered as they come in the structure.", "The remaining notes are on the crystal's structure and ground state.", "r²SCAN can give a metal moments that are too large, or that the real one lacks, and can choose the wrong order."], "caution": "The crystal's structure or ground state is in some doubt; see the notes after the results.", "structure": {"cell": {"a": 3.874, "c": 15.517}, "sites": [["Mn", "1a", 0, 0, 0], ["Pt", "1c", 0.5, 0.5, 0], ["Pt", "1d", 0.5, 0.5, 0.5], ["Pt", "2h", 0.5, 0.5, 0.2514], ["Pt", "4i", 0, 0.5, 0.127], ["Pt", "4i", 0, 0.5, 0.3759], ["Cu", "1b", 0, 0, 0.5], ["Cu", "2g", 0, 0, 0.2524]], "relaxed_in": "r²SCAN", "starting_structure": "a calculated one from the Alexandria database"}, "values": {"anisotropy_constant_MJ_per_m3": -1.5, "anisotropy_energy_meV_per_magnetic_atom": -2.2, "easy_plane_at_right_angles_to": "c", "direction_is_clear_of_the_k_point_error": true, "field_that_turns_it_out_of_the_plane_T": 15, "spin_magnetisation_T": 0.25, "orbital_moments_μB": {"spins along c": {"Mn": 0.027, "Pt1": 0.022, "Pt2": 0.011, "Pt3": 0.017, "Pt4": 0.017, "Cu1": 0.002}, "spins along a": {"Mn": 0.03, "Pt1": 0.019, "Pt2": 0.01, "Pt3": 0.021, "Pt4": 0.02, "Cu1": 0.001}}}, "ground_state": {"method": "r²SCAN", "program": "dft", "energy_above_hull_meV_per_atom": 4, "magnetic_order": "ferromagnetic", "kind_of_order_is_decided_in_this_method": false}, "notes_on_the_results": {"notes": ["Spin–orbit coupling is added to the collinear state by second variation. In r²SCAN the spin moments within atomic spheres are Mn 4.07, Pt1 0.21, Pt2 −0.04, Pt3 0.08, Pt4 0.15 μB.", "The spins lie in the plane at right angles to c. Along c they cost 2.18 meV per magnetic atom more, so K = −1.50 MJ/m³, to within about 0.08 from the k-points and how they are summed.", "In meV per magnetic atom, the energy along a less that along c is made of −1.87 from spin–orbit coupling in second variation with smearing, −0.22 from removing the smearing and −0.10 from the dipolar fields between the atoms (without a sample's shape). Half the change in each element's spin–orbit energy is Mn −0.01, Pt −1.89, Cu +0.03. That splits what two elements cause together equally between them, and would add up to the first part if second order were exact.", "Orbital moments are means over a site's atoms, projected on orthogonalised (Löwdin) atomic orbitals, in second variation, and positive where parallel to the atom's spin.", "As a magnet it has no easy axis, and so no magnetic hardness.", "The dipolar part is summed over the spin density of the run without spin–orbit coupling. It leaves out each atom's field on itself, taking an atom to be all the points that lie nearest to it.", "In its projected form, r²SCAN sees the spin density only along the direction that is being tested, so a tilt of the spins away from that direction has no exchange field.", "The finest k-mesh has 5,400 points. The directions' energies are summed on it by tetrahedra, which have no smearing but converge more slowly with the k-mesh. The density, the spin and orbital moments and the elements' shares have a Gaussian smearing of 0.1 eV. The PAW data and the cutoff, of 627 eV, are the defaults of the DFT code.", "The remaining notes are on the crystal's structure and ground state.", "The magnetic order is undecided, since the lowest states are too close to rank with confidence.", "A non-collinear magnetic order, of which none was calculated, is likely to be lower."]}, "run_times": {"this_property": ["r²SCAN single point (16 atoms, 200 k-points, spin-polarised): 3.8 min on 8 vCPUs (Intel Xeon).", "NumPy and SciPy, dipolar sum over the spin density: 11 s on 8 vCPUs (Intel Xeon).", "r²SCAN single point with force-theorem magnetic anisotropy, continued from the converged state, 2 runs (16 atoms, 200 k-points, spin-polarised): 15 min (5,400-point k-mesh for the non-self-consistent bands) and 19 min (1,600-point k-mesh for the non-self-consistent bands) on 8 vCPUs (Intel Xeon).", "Together these used 5.0 vCPU-hours."]}}